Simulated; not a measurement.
{"formula": "Sc2Si9B36C", "space_group": "Cm", "property": "surface energy and band edges", "of": {"face": "(2 0 -1)", "terminations": ["half a plane of Sc, with Si3B3C at 1.06 Å beneath it as cut", "half a plane of Sc, with Si at 0.69 Å beneath it as cut"]}, "method": {"name": "r²SCAN on a slab, with HSE06 for the band edges that are marked so", "program": "dft", "known_error": "In our tests on ten faces, ionisation energies were on average 0.4 eV off in HSE06 and 0.8 in r²SCAN, and up to 1.1 and 1.7 too low (MgO), and seven faces' affinities 0.3 and 0.4 eV off on average, and up to 0.9 and 1.2; the surface energy is untested."}, "notes": ["The band edges given are the crystal's own.", "Broken Si–B and Si–C bonds may be left dangling, and a face that rebonds can have a far lower energy and other band edges.", "The surface stress is rough: in our test on one face of a metal, it went from 0.8 to 1.9 N/m with the mesh and the thickness.", "The cut leaves half of one plane on each side, and a face that ends in a whole plane can have very different values.", "The slab's two sides differ, so its energy and stress are their means, and any pair of numbers is in the order of the terminations.", "The slab is bare and stoichiometric. A learned potential (PET-OMat) chose its cut and starting positions, from which r²SCAN relaxed it, with its middle held. A reconstruction may have been missed.", "The remaining notes are on the crystal's structure and ground state.", "In an intermetallic compound, boride, carbide or silicide of a transition metal, the gap in r²SCAN can be too wide as well as too narrow."], "caution": "Some of these results are doubtful; see the notes after them.", "values": {"mean_surface_energy_J_per_m2": 2.25, "ionisation_energy_eV": [5.13, 5.12], "electron_affinity_eV": [4.31, 4.29], "ionisation_energy_hse06_eV": [5.52, 5.51], "electron_affinity_hse06_eV": [4.12, 4.11], "work_function_eV": [4.39, 4.37], "mean_tensile_surface_stress_averaged_over_directions_N_per_m": -0.3, "outer_atoms_move_out_from_slab_middle_A": [{"Sc": -0.47}, {"Sc": -0.39}]}, "structure": {"cell": {"a": 12.399, "b": 10.061, "c": 7.943, "beta": 105.45}, "sites": [["Sc", "4b", 0.0019, 0.2509, -0.0027], ["Si", "2a", 0.0119, 0, 0.8411], ["Si", "2a", 0.1763, 0, 0.0739], ["Si", "2a", 0.3184, 0, 0.9287], ["Si", "2a", 0.4858, 0, 0.1551], ["Si", "2a", 0.7946, 0, 0.4569], ["Si", "4b", 0.2093, 0.1948, 0.2438], ["Si", "4b", 0.2911, 0.1936, 0.7571], ["B", "2a", 0.6235, 0, 0.0542], ["B", "2a", 0.7326, 0, 0.7739], ["B", "2a", 0.755, 0, 0.2043], ["B", "2a", 0.8715, 0, 0.9352], ["B", "4b", 0.0143, 0.157, 0.6777], ["B", "4b", 0.0385, 0.0865, 0.4805], ["B", "4b", 0.0528, 0.3248, 0.7011], ["B", "4b", 0.0925, 0.2211, 0.3774], ["B", "4b", 0.1029, 0.3708, 0.5168], ["B", "4b", 0.1326, 0.2069, 0.6082], ["B", "4b", 0.138, 0.4097, 0.8716], ["B", "4b", 0.2133, 0.3548, 0.0799], ["B", "4b", 0.2834, 0.3563, 0.9104], ["B", "4b", 0.3584, 0.4094, 0.1245], ["B", "4b", 0.3694, 0.1999, 0.3924], ["B", "4b", 0.4013, 0.3545, 0.4944], ["B", "4b", 0.4098, 0.214, 0.6261], ["B", "4b", 0.4469, 0.3213, 0.3013], ["B", "4b", 0.4616, 0.0837, 0.5226], ["B", "4b", 0.4893, 0.1516, 0.3264], ["C", "2a", 0.6826, 0, 0.5656]], "relaxed_in": "r²SCAN", "starting_structure": "a guess, made by putting other elements into another crystal's structure, and relaxing or resizing it with learned potentials", "slab": {"atoms": 144, "thickness_A": 16.4, "surface_cell": {"a": 10.03, "b": 10.03, "gamma": 119.8}}}, "ground_state": {"method": "r²SCAN", "program": "dft", "energy_above_hull_meV_per_atom": 0, "magnetic_order": "none"}, "notes_on_the_results": {"notes": ["The slab has no gap, because its faces have states of their own or charge passes between them. Moments or a larger reconstruction could open a gap and lower the energy.", "HSE06 was run on a mesh that is coarse for a slab with no gap, so its band edges are less sure.", "The cut breaks 13.7 Sc–B (2.70 to 2.97 Å), 6.9 Si–B (2.03 to 2.07 Å), 2.3 Sc–Si (3.27 to 3.33 Å) and 1.1 Si–C (1.82 Å) bonds per nm², besides 4.6 Sc–Si (2.83 to 2.85 Å) contacts, for the two new faces together.", "Another cut of this face gives 2.26 J/m², as the mean of its two sides."]}, "run_times": {"this_property": ["The learned potential PET-OMat, first guess at the structure, which DFT may not use (48 atoms): 18 s on 4 vCPUs (AMD EPYC).", "The learned potential PET-OMat, screening and relaxations of candidate slabs, 4 runs: from 2.6 min (at most 128 atoms, 1 face) to 5.9 min (at most 200 atoms, 7 faces) on 16 vCPUs, summing to 16 min.", "r²SCAN single point, 31 runs: from 16 s (96 atoms, 4 k-points, cell with vacuum) to 4.2 min (144 atoms, 49 k-points, cell with vacuum) on 16 vCPUs, summing to 54 min.", "r²SCAN relaxation in a fixed cell, 15 runs (cell with vacuum): from 42 s (96 atoms, 9 k-points, 7 steps) to 4.8 min (144 atoms, 25 k-points, 8 steps) on 16 vCPUs, summing to 31 min.", "HSE06 single point with band energies (48 atoms, 45 k-points, bands at 4 k-points): 51 s on 32 vCPUs (AMD EPYC).", "r²SCAN single point with band energies, 4 runs: from 14 s (48 atoms, 48 k-points, bands at 1 k-point) to 4.9 min (144 atoms, 49 k-points, bands at 20 k-points, cell with vacuum) on 16 vCPUs (AMD EPYC), summing to 10 min.", "HSE06 single point, 5 runs (96 atoms, cell with vacuum): from 97 s (4 k-points) to 3.4 min (9 k-points) on 16 vCPUs (AMD EPYC), summing to 12 min.", "Together these used 33 vCPU-hours.", "These runs were for 5 cuts of its faces together."]}}